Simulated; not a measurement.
{"formula": "Sr2Ca2SbAsO", "space_group": "I4mm", "property": "phonon spectrum", "method": {"name": "harmonic phonons by finite displacements in r²SCAN+rVV10", "program": "The DFT code for the forces and phonopy 4.13 for the interpolation, with our own scripts for the force constants and sums", "known_error": "In our tests of r²SCAN on insulators without moments, the highest optical frequency at Γ, without any longitudinal shift, was typically 1.3% from the measured one (91 crystals) and the entropy at 298 K 1.2% (62), with nine in ten within about 6 and 4%, but one soft polar mode was 30% too low."}, "notes": ["The force constants are from frozen waves at 10 distinct wavevectors, on a superlattice that is at least 13 Å across.", "The LO–TO splitting is from Born charges and ε∞ found by perturbation theory with r²SCAN.", "The optical frequencies at Γ are without the shift of the longitudinal modes.", "The sums over the modes are given whether or not the crystal survives to each temperature, and leave out anharmonicity and thermal expansion.", "An instability between the calculated wavevectors could be missed, as could a weak one to a uniform strain.", "The Debye temperature is that of a Debye spectrum with the same mean frequency, and can lie far from the usual one, which rests on the sound waves.", "The dispersion's lines are in the reciprocal axes of the conventional cell, and run from Γ up to the wave that doubles the primitive cell. A point with * is interpolated, which is least sure for the lowest branches, and can make a real mode imaginary. At ζ = 0 the longitudinal modes have their shift for that direction.", "Wavevectors q are in the reciprocal axes of the conventional cell.", "The values leave out spin–orbit coupling.", "The remaining notes are on the crystal's structure and ground state.", "The gap in r²SCAN+rVV10 is typically 20 to 30% too narrow, by our tests.", "With spin–orbit coupling a gap in r²SCAN+rVV10 is usually too narrow, so it needn't be nearer the real one than the gap without."], "structure": {"cell": {"a": 4.679, "c": 16.557}, "sites": [["Sr", "2a", 0, 0, 0], ["Sr", "2a", 0, 0, 0.3387], ["Ca", "4b", 0, 0.5, 0.1601], ["Sb", "2a", 0, 0, 0.7981], ["As", "2a", 0, 0, 0.5336], ["O", "2a", 0, 0, 0.1564]], "relaxed_in": "r²SCAN+rVV10", "starting_structure": "a calculated one from the Open Quantum Materials Database"}, "values": {"has_imaginary_modes": false, "highest_frequency_cm-1": 421, "optical_frequencies_at_gamma_cm-1": [80, 80, 96, 104, 104, 128, 128, 135, 142, 142, 148, 152, 180, 247, 247, 307, 341, 341], "highest_longitudinal_frequency_at_gamma_cm-1": 387, "frequencies_at_zone_boundary_cm-1": {"q = (0, 0, 1)": [43, 43, 65, 65, 85, 88, 107, 107, 125, 128, 128, 141, 141, 152, 168, 190, 247, 247, 341, 341, 345], "q = (1/2, 0, 1/2)": [67, 81, 86, 98, 100, 104, 104, 110, 121, 131, 134, 142, 172, 187, 197, 203, 206, 254, 277, 344, 421], "q = (1/2, 1/2, 0)": [74, 77, 82, 94, 95, 97, 99, 124, 126, 130, 132, 133, 137, 177, 178, 180, 249, 264, 336, 400, 401]}, "dispersion_cm-1": {"(ζ, 0, 0)": {"ζ = 0": [0, 0, 0, 80, 81, 96, 104, 113, 128, 128, 135, 142, 148, 152, 172, 180, 247, 253, 307, 341, 387], "ζ = 1/4*": [49, 54, 73, 79, 86, 107, 108, 118, 120, 122, 138, 146, 157, 162, 187, 189, 233, 262, 282, 342, 405], "ζ = 1/2": [67, 81, 87, 94, 98, 104, 110, 112, 116, 131, 134, 143, 172, 187, 197, 203, 206, 254, 277, 344, 421], "ζ = 3/4*": [62, 64, 68, 75, 100, 101, 109, 114, 122, 124, 131, 148, 156, 167, 179, 188, 234, 260, 295, 342, 393], "ζ = 1": [43, 43, 65, 65, 85, 88, 107, 107, 125, 128, 128, 141, 141, 152, 168, 190, 247, 247, 341, 341, 345]}, "(ζ, ζ, 0)": {"ζ = 0": [0, 0, 0, 80, 81, 96, 104, 113, 128, 128, 135, 142, 148, 152, 172, 180, 247, 253, 307, 341, 387], "ζ = 1/8*": [34, 36, 62, 76, 84, 103, 105, 119, 124, 127, 138, 143, 146, 158, 182, 183, 238, 261, 293, 349, 392], "ζ = 1/4": [62, 65, 74, 90, 99, 109, 110, 115, 124, 127, 134, 140, 141, 168, 185, 213, 221, 265, 284, 369, 400], "ζ = 3/8*": [74, 76, 81, 93, 95, 104, 110, 123, 126, 126, 132, 133, 137, 176, 182, 187, 249, 255, 317, 391, 403], "ζ = 1/2": [74, 77, 82, 94, 95, 97, 99, 124, 126, 130, 132, 133, 137, 177, 178, 180, 249, 264, 336, 400, 401]}, "(0, 0, ζ)": {"ζ = 0": [0, 0, 0, 80, 80, 104, 104, 111, 128, 128, 138, 142, 142, 152, 178, 181, 247, 247, 341, 341, 347], "ζ = 1/4*": [14, 14, 24, 79, 79, 105, 105, 111, 128, 128, 135, 141, 141, 152, 175, 183, 247, 247, 341, 341, 347], "ζ = 1/2": [27, 27, 47, 74, 74, 106, 106, 109, 128, 128, 130, 141, 141, 152, 172, 187, 247, 247, 341, 341, 346], "ζ = 3/4*": [38, 38, 68, 69, 69, 101, 107, 107, 126, 128, 128, 141, 141, 152, 169, 189, 247, 247, 341, 341, 345], "ζ = 1": [43, 43, 65, 65, 85, 88, 107, 107, 125, 128, 128, 141, 141, 152, 168, 190, 247, 247, 341, 341, 345]}}, "density_of_states": {"bin_width_cm-1": 25, "percent_of_modes": [0, 1, 9, 13, 20, 17, 7, 8, 4, 3, 5, 3, 1, 2, 2, 2, 3]}, "mean_frequency_cm-1": 166, "mean_frequency_by_element_cm-1": {"Sr": 107, "Ca": 199, "Sb": 108, "As": 124, "O": 323}, "debye_temperature_of_the_mean_frequency_K": 319, "widest_gap_cm-1": 0, "zero_point_energy_meV_per_atom": 30.9, "vibrational_free_energy_meV_per_atom": {"50 K": 30, "100 K": 26, "200 K": 6, "298 K": -25, "600 K": -163, "1000 K": -405}, "vibrational_entropy_J_per_K_mol_atoms": {"50 K": 3.9, "100 K": 12.4, "200 K": 25.7, "298 K": 34.8, "600 K": 51.6, "1000 K": 64.2}, "isochoric_heat_capacity_J_per_K_mol_atoms": {"50 K": 8.2, "100 K": 16.2, "200 K": 21.7, "298 K": 23.3, "600 K": 24.5, "1000 K": 24.8}, "isochoric_specific_heat_at_298_K_J_per_g_K": 0.349, "mean_on_site_force_constant_N_per_m": {"Sr": 67, "Ca": 104, "Sb": 90, "As": 72, "O": 105}, "rms_displacement_along_one_axis_at_298_K_Å": {"Sr": 0.103, "Ca": 0.091, "Sb": 0.085, "As": 0.092, "O": 0.095}, "rms_displacement_along_one_axis_at_0_K_Å": {"Sr": 0.045, "Ca": 0.05, "Sb": 0.038, "As": 0.044, "O": 0.061}, "rms_displacement_by_axis_at_298_K_Å": {"Sr": {"c": 0.102, "perpendicular to c": 0.103}, "Ca": {"c": 0.102, "perpendicular to c": 0.085}, "Sb": {"c": 0.084, "perpendicular to c": 0.086}, "As": {"c": 0.09, "perpendicular to c": 0.093}, "O": {"c": 0.121, "perpendicular to c": 0.08}}}, "ground_state": {"method": "r²SCAN+rVV10", "program": "dft", "energy_above_hull_meV_per_atom": 8, "magnetic_order": "none"}, "notes_on_the_results": {"notes": ["The zone's boundary is listed only where a wave doubles the cell. The softest mode there has 34% of its kinetic energy on Sb, 27% on Sr, 20% on Ca and 15% on As, and moves the atoms mostly perpendicular to c.", "The spectrum has no gap wider than 6 cm⁻¹."]}, "run_times": {"this_property": ["r²SCAN+rVV10 single point (7 atoms, 256 k-points): 27 s on 4 vCPUs (Intel Xeon).", "r²SCAN+rVV10 single point, 83 runs: from 6 s (7 atoms, 256 k-points) to 1.9 min (28 atoms, 64 k-points) on 16 vCPUs, summing to 58 min.", "r²SCAN DFPT permittivity and Born charges with their ground state (7 atoms, 147 k-points, 588-point k-mesh for the density and further k-points of its own for the field's response): 59 s on 16 vCPUs (AMD EPYC).", "phonopy, phonon spectrum and thermal properties from given force constants (7 atoms): 2 s on 4 vCPUs (AMD EPYC).", "phonopy, phonon density of states from given force constants (7 atoms): 2 s on 4 vCPUs (AMD EPYC).", "phonopy, phonon dispersion from given force constants (7 atoms): 2 s on 4 vCPUs (AMD EPYC).", "Together these used 16 vCPU-hours."]}}